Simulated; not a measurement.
{"formula": "AlV3O9", "space_group": "C2/c", "property": "Seebeck coefficient against doping and temperature", "of": {"carriers": "holes"}, "method": {"name": "Boltzmann equation at a constant relaxation time, on HSE06's bands with spin–orbit coupling, as our own script fitted them to its levels and r²SCAN's", "program": "The DFT code and BoltzTraP2 26.3.1", "known_error": "In our only tests with gaps over 1 eV in r²SCAN, on three oxides and TiCoSb, whose gaps reach 2.2 eV, it fell short of all 14 measured coefficients, typically by a third."}, "notes": ["BoltzTraP2 interpolated the bands from 141 k-points that symmetry leaves distinct, and misses further points near the edges by about 2 meV.", "Each mass is that of one parabolic band with as many holes and the same conductivity or Seebeck coefficient.", "The values without an axis are for grains of all orientations side by side. In so low a symmetry the axes are the conductivity's principal ones, which are found anew at each doping and temperature.", "While one sign of carrier conducts, the coefficient depends on how the relaxation time changes with energy, and not on its length. The second set of values has scattering in proportion to the density of states, which in doped crystals missed measurements by more, nearly always falling short, and sometimes had the wrong sign.", "Doping only moves the Fermi level in the static crystal's bands, which is crude at 10²¹ per cm³. Phonon drag and polarons are left out, and whether the crystal can be so doped or so heated isn't calculated.", "The remaining notes are on the crystal's structure and ground state.", "In our tests on thirteen oxides of pentavalent V, the gap in r²SCAN was from 13% narrower than the measured one to 30% wider, and more often wider."], "caution": "Some of these results are doubtful; see the notes after them.", "values": {"net_doping_per_cm3": [1e+18, 1e+19, 1e+20, 1e+21], "seebeck_coefficient_microvolt_per_K": {"300 K": [765, 567, 367, 160], "600 K": [795, 597, 398, 195], "900 K": [820, 622, 423, 223]}, "seebeck_coefficient_with_scattering_by_density_of_states_microvolt_per_K": {"300 K": [776, 578, 379, 178], "600 K": [810, 611, 412, 210], "900 K": [827, 629, 430, 228]}, "seebeck_coefficient_by_axis_microvolt_per_K": {"best conducting": {"300 K": [770, 572, 372, 164], "600 K": [794, 595, 396, 192], "900 K": [813, 615, 416, 214]}, "second": {"300 K": [745, 546, 347, 141], "600 K": [802, 604, 406, 210], "900 K": [855, 657, 459, 265]}, "third": {"300 K": [738, 539, 341, 142], "600 K": [802, 604, 405, 210], "900 K": [850, 652, 454, 259]}}, "conductivity_over_relaxation_time_1e18_per_ohm_m_s": {"300 K": [0.0039, 0.039, 0.39, 3.7], "600 K": [0.003, 0.03, 0.3, 2.8], "900 K": [0.0024, 0.024, 0.24, 2.3]}, "conductivity_over_relaxation_time_by_axis_1e18_per_ohm_m_s": {"best conducting": {"300 K": [0.0095, 0.095, 0.95, 9.2], "600 K": [0.0074, 0.074, 0.74, 7.0], "900 K": [0.006, 0.06, 0.59, 5.6]}, "second": {"300 K": [0.0011, 0.011, 0.11, 0.97], "600 K": [0.0008, 0.008, 0.079, 0.73], "900 K": [0.00072, 0.0072, 0.072, 0.7]}, "third": {"300 K": [0.00099, 0.0098, 0.097, 0.81], "600 K": [0.00069, 0.0069, 0.069, 0.63], "900 K": [0.00062, 0.0062, 0.061, 0.59]}}, "fermi_level_below_the_valence_band_top_eV": {"300 K": [-0.18, -0.12, -0.06, 0.01], "600 K": [-0.4, -0.28, -0.16, -0.03], "900 K": [-0.63, -0.45, -0.27, -0.08]}, "conductivity_mass_in_electron_masses": {"300 K": [7.3, 7.3, 7.3, 7.7], "600 K": [9.5, 9.5, 9.5, 10], "900 K": [12, 12, 12, 12]}, "seebeck_mass_in_electron_masses": {"300 K": [8.2, 8.2, 8.1, 6.7], "600 K": [5.2, 5.2, 5.1, 4.6], "900 K": [4.2, 4.2, 4.2, 3.9]}, "highest_power_factor_over_relaxation_time_1e10_W_per_m_K2_s": {"300 K": 9.8, "600 K": 11, "900 K": 11}, "doping_at_that_power_factor_per_cm3": {"300 K": 7e+20, "600 K": 1e+21, "900 K": 1e+21}, "seebeck_coefficient_at_that_power_factor_microvolt_per_K": {"300 K": 196, "600 K": 195, "900 K": 223}, "gap_of_these_bands_eV": 3.9}, "structure": {"cell": {"a": 13.834, "b": 6.854, "c": 9.838, "beta": 125.85}, "sites": [["Al", "4c", 0.25, 0.25, 0], ["V", "4e", 0, 0.4858, 0.25], ["V", "8f", 0.1248, 0.1031, 0.1823], ["O", "4a", 0, 0, 0], ["O", "8f", 0.0734, 0.3337, 0.1939], ["O", "8f", 0.1033, 0.3762, 0.9076], ["O", "8f", 0.1693, 0.0355, 0.8476], ["O", "8f", 0.2333, 0.1294, 0.1586]], "relaxed_in": "r²SCAN", "starting_structure": "a calculated one from the Alexandria database"}, "ground_state": {"method": "r²SCAN", "program": "dft", "energy_above_hull_meV_per_atom": 7, "magnetic_order": "none"}, "notes_on_the_results": {"notes": ["The holes are so heavy that they may hop rather than move in bands, which the calculation assumes.", "The bands are r²SCAN's, corrected by a fit to HSE06's own levels at 36 k-points. Near the edges the fit misses a point that is left out of it by about 4 meV, on average.", "The bands have a gap of 3.90 eV, against a gap of 2.74 eV in r²SCAN with spin–orbit coupling.", "Within 0.3 eV of their top, the valence bands have maxima at Γ (one valley), at the zone-boundary point k = (1, 0, 0) (one valley), at Γ (one valley, 0.14 eV lower) and at a point near k = (0.35, 0.12, 0.03) (2 valleys, 0.28 eV lower). Here k is in the reciprocal axes of the conventional cell. Valleys with a barrier of under 15 meV between them count as one.", "The highest power factor is sought among the dopings of 10¹⁷ to 10²¹ per cm³ that give the coefficient the carriers' own sign, and leave the Fermi level within 0.5 eV of the gap. At 600 and 900 K it is still rising at one of those limits."]}, "run_times": {"this_property": ["r²SCAN+SOC single point with band energies, 6 runs (26 atoms, 30 k-points): from 14 s (bands at 6 k-points) to 63 s (bands at 62 k-points) on 16 vCPUs (AMD EPYC), summing to 3.5 min.", "Gaussian-process model of a hybrid's correction to the bands, 3 runs: 1 to 2 s each on 4 vCPUs (AMD EPYC), summing to 5 s.", "HSE06+SOC single point with band energies, 4 runs (26 atoms, 12 k-points, light settings): from 75 s (bands at 6 k-points) to 83 s (bands at 9 k-points) on 32 vCPUs (AMD EPYC), summing to 5.3 min.", "BoltzTraP2, band interpolation and Boltzmann transport (26 atoms, 22 bands, 141 irreducible k-points): 5 s on 4 vCPUs (AMD EPYC).", "BoltzTraP2, band interpolation and search for valleys (26 atoms, 22 bands, 141 irreducible k-points): 3 s on 4 vCPUs (AMD EPYC).", "Together these used 3.8 vCPU-hours."]}}